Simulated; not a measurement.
{"formula": "La8IrPt3Te4", "space_group": "R-3m", "property": "relaxed structure and formation energy", "method": {"name": "r²SCAN+rVV10", "program": "our DFT code"}, "notes": ["A learned potential took the relaxation's first steps, and DFT finished it. No distortion of lower symmetry was looked for, except any that an order of spins or orbitals brings, so the crystal may be unstable against one.", "The values with spin–orbit coupling rest on a further run, with no atom moved. All the others leave it out. In our tests on six compounds, our DFT code and VASP differed by 0.01 eV per atom on average in the coupling's effect on the formation energy.", "The hull is built from a list of measured and predicted phases of these elements, in the same method. Most of those were relaxed by a learned potential and then loosely by DFT, which in a few left the potential's cell as it was.", "In our tests the cohesive energies of 22 transition metals missed by 0.4 eV per atom on average, and a compound carries its elements' errors in proportion.", "The states at the Fermi level are averaged over about 0.1 eV.", "A label such as La1 counts that element's sites, in the structure's order.", "Our list of phases has no other structure of this formula, so none was compared."], "structure": {"cell": {"a": 8.571, "c": 23.062}, "sites": [["La", "6c", 0, 0, 0.262], ["La", "18h", 0.1632, 0.8368, 0.0709], ["Ir", "3a", 0, 0, 0], ["Pt", "9e", 0.5, 0, 0], ["Te", "3b", 0, 0, 0.5], ["Te", "9d", 0.5, 0, 0.5]], "relaxed_in": "r²SCAN+rVV10", "before_relaxation": {"source": "a calculated one from the Alexandria database", "space_group": "R-3m", "cell": {"a": 8.617, "c": 23.152}, "sites": [["La", "6c", 0, 0, 0.2618], ["La", "18h", 0.1632, 0.8368, 0.071], ["Ir", "3a", 0, 0, 0], ["Pt", "9e", 0.5, 0, 0], ["Te", "3b", 0, 0, 0.5], ["Te", "9d", 0.5, 0, 0.5]]}}, "values": {"formation_energy_eV_per_atom": -1.459, "energy_above_hull_meV_per_atom": 37, "cohesive_energy_eV_per_atom": 5.82, "band_gap_eV": 0.0, "states_at_fermi_level_per_eV_per_atom": 0.58, "unenhanced_sommerfeld_coefficient_mJ_per_K2_per_mol_of_atoms": 1.36, "density_g_per_cm3": 8.15, "volume_Å3_per_atom": 30.56, "magnetic_order": "none", "formation_energy_with_spin_orbit_eV_per_atom": -1.438, "band_gap_with_spin_orbit_eV": 0.0, "states_at_fermi_level_with_spin_orbit_per_eV_per_atom": 0.58, "dimensions_of_bonding": 3, "is_polar": false, "nearest_neighbours_Å": {"La–Ir": 2.92, "La–Pt": 2.97, "La–Te": 3.3}, "neighbours": {"La1": "3 Pt at 2.97 Å and 3 Te at 3.31 Å", "La2": "1 Ir at 2.92 Å, 2 Pt at 2.99 Å and 3 Te (2 at 3.30 and 1 at 3.36 Å)", "Ir": "6 La at 2.92 Å [octahedron]", "Pt": "6 La (2 at 2.97 and 4 at 2.99 Å) [octahedron, angles 86 to 94°]", "Te1": "6 La at 3.36 Å [TeLa₆ octahedron, angles 81 to 99°]", "Te2": "6 La (4 at 3.30 and 2 at 3.31 Å) [TeLa₆ octahedron, angles 79 to 101°]"}, "lowest_mixture_of_other_formulas": [{"formula": "La6IrTe5", "space_group": "C2/m", "share_of_atoms": 0.6, "formation_energy_eV_per_atom": -1.688, "structure_is_by_analogy": true}, {"formula": "LaPt", "space_group": "Cmcm", "share_of_atoms": 0.3, "formation_energy_eV_per_atom": -1.237, "structure_is_from": "the Materials Project"}, {"formula": "La4IrPt3", "space_group": "Pmm2", "share_of_atoms": 0.1, "formation_energy_eV_per_atom": -1.115, "structure_is_from": "Alexandria"}], "energy_above_that_mixture_meV_per_atom": 37}, "notes_on_the_results": {"notes": ["Through its 3 Te, each La shares edges with 3 La, and corners with 9 La (La–Te–La 79 to 180°). That count leaves out Ir and Pt.", "The formation energy is relative to double hcp La, fcc Ir, fcc Pt and trigonal Te.", "No lower state came from starting with parallel or opposed spins. The first, coarse run had moments, which died in the relaxation."], "on_the_method": {"known_error": "On compounds with a large volume per atom in our tests, it missed measured formation enthalpies by 0.06 eV per atom and volumes by 1.7% on average. Its competing phases and elements may have used any of our builds. Put on one zero, their energies agreed within 0.13 meV per atom in nine of ten, but about one magnetic run in fifty ended in another state."}}, "run_times": {"relaxation_and_ground_state": ["The learned potential PET-MAD, first guess at the structure, which DFT may not use (16 atoms): 11 s on 4 vCPUs (Intel Xeon).", "Our DFT code, r²SCAN+rVV10 single point, 2 runs (16 atoms): 22 s (4×4×4 k-mesh, light settings) and 72 s (25 k-points, spin-polarised) on 4 vCPUs (Intel Xeon).", "Our DFT code, r²SCAN+rVV10 single point, 9 runs: from 17 s (16 atoms, 4×4×4 k-mesh, spin-polarised, light settings) to 59 s (32 atoms, 32 k-points, spin-polarised, light settings) on 16 vCPUs (Intel Xeon), summing to 4.6 min.", "Our DFT code, r²SCAN+rVV10 relaxation, 2 runs (16 atoms, 108 k-points, spin-polarised, 5 steps): 35 to 58 s each on 16 vCPUs (Intel Xeon).", "Our DFT code, r²SCAN+rVV10 single point with band energies (16 atoms, 100 k-points, bands at 65 k-points): 53 s on 16 vCPUs (Intel Xeon).", "Our DFT code, r²SCAN+rVV10 single point with density of states (16 atoms, 50 k-points, 400-point k-mesh for the density of states): 19 s on 16 vCPUs (Intel Xeon).", "Our DFT code, r²SCAN+rVV10+SOC single point with density of states (16 atoms, 50 k-points, 400-point k-mesh for the density of states): 91 s on 16 vCPUs (Intel Xeon).", "Together these used 2.5 vCPU-hours."]}}